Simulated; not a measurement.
{"formula": "La11V4O26", "space_group": "P-1", "property": "surface energy and work function", "of": {"face": "(1 1 -2)", "termination": "6 O, with 2 O at 0.14 Å beneath it as cut"}, "method": {"name": "r²SCAN on a slab", "program": "dft", "known_error": "In our r²SCAN tests on four faces of Fe and Ni, work functions were 0.25 to 1.0 eV too low, and Fe's mean surface energy matched measurement; other magnets' are untested."}, "notes": ["The slab was started in the crystal's magnetic order, and no other was tried at the face.", "The surface stress is rough: in our test on one face of a metal, it went from 0.8 to 1.9 N/m with the mesh and the thickness.", "The moments are sizes, for each element's outermost atoms, however deep those lie. Each is within a sphere whose radius is about 0.4 of its atom's shortest bond, so a change in that bond at the face changes the value by that alone.", "The cut breaks 11.1 La–O (2.35 to 3.15 Å) and 1.0 V–O (1.76 Å) bonds per nm², for the two new faces together.", "The slab's atoms weren't shaken in DFT, so any distortion that orders the orbitals at the face may have been missed. In our tests with a U on six faces whose ions have a choice of orbitals, shaking lowered two surface energies, by 12 and 23%.", "The slab is bare and stoichiometric. A learned potential (PET-OMat) chose its cut and starting positions, from which r²SCAN relaxed it. A reconstruction may have been missed, and no other thickness was tried.", "The remaining notes are on the crystal's structure and ground state.", "Without a U, r²SCAN can turn an insulating oxide or halide with moments into a metal.", "r²SCAN can give a metal moments that are too large, or that the real one lacks, and can choose the wrong order."], "caution": "Some of these results are doubtful; see the notes after them.", "values": {"surface_energy_J_per_m2": 0.68, "work_function_eV": null, "tensile_surface_stress_averaged_over_directions_N_per_m": 1.1, "outer_atoms_move_out_from_slab_middle_A": {"O": {"least": -0.36, "greatest": 0.05}}, "moment_within_spheres_of_topmost_atoms_μB": {"V": 0.55}, "their_moment_within_spheres_in_the_crystal_μB": {"V": 0.36}}, "structure": {"cell": {"a": 7.086, "b": 10.186, "c": 10.284, "alpha": 77.74, "beta": 71.59, "gamma": 69.94}, "sites": [["La", "1a", 0, 0, 0], ["La", "2i", 0.0885, 0.6544, 0.8396], ["La", "2i", 0.2199, 0.0156, 0.5951], ["La", "2i", 0.3238, 0.3637, 0.3412], ["La", "2i", 0.3765, 0.0292, 0.1934], ["La", "2i", 0.48, 0.6694, 0.0465], ["V", "2i", 0.0984, 0.3178, 0.8078], ["V", "2i", 0.2219, 0.7278, 0.4568], ["O", "2i", 0.0152, 0.9058, 0.7994], ["O", "2i", 0.0188, 0.4622, 0.6964], ["O", "2i", 0.0306, 0.2706, 0.4984], ["O", "2i", 0.103, 0.7354, 0.0641], ["O", "2i", 0.1746, 0.3918, 0.9158], ["O", "2i", 0.1958, 0.9057, 0.406], ["O", "2i", 0.2662, 0.2737, 0.1685], ["O", "2i", 0.2682, 0.1552, 0.7519], ["O", "2i", 0.3239, 0.6842, 0.5973], ["O", "2i", 0.3604, 0.6311, 0.3244], ["O", "2i", 0.3619, 0.9199, 0.0094], ["O", "2i", 0.443, 0.5797, 0.8663], ["O", "2i", 0.4503, 0.1078, 0.3851]], "relaxed_in": "r²SCAN", "starting_structure": "a calculated one from the Materials Project", "slab": {"atoms": 164, "thickness_A": 13.3, "surface_cell": {"a": 10.22, "b": 19.97, "gamma": 104.7}}}, "ground_state": {"method": "r²SCAN", "program": "dft", "energy_above_hull_meV_per_atom": 0, "magnetic_order": "ferromagnetic", "kind_of_order_is_decided_in_this_method": false}, "notes_on_the_results": {"notes": ["The crystal has next to no gap, but the slab has one of 0.56 eV, and its Fermi level is taken at the middle of that. So its levels are unreliable, and aren't given as values.", "By its gap, even the slab's middle seems to have lost the crystal's carriers. So the surface energy and stress may depend on the slab's thickness, and needn't be a thick crystal's.", "In r²SCAN+U (U = 1 eV on V) the crystal is a metal. Here it's relaxed and cut without the U, which our slabs keep only for closed shells, or for magnets with a clear gap. The slab's d or f electrons may still have settled in other orbitals than the crystal's, which isn't checked directly.", "Another cut of this face gives 0.72 J/m².", "The remaining notes are on the crystal's structure and ground state.", "The magnetic order is undecided, since the lowest states are too close to rank with confidence.", "The ground state's Fermi level lies less than 0.1 eV above a gap of about 2.8 eV, with 1 electron between them for every 41 atoms, and less than 0.1 eV below a gap of about 0.5 eV, with 1 hole between them for every 41 atoms. A functional without exact exchange, or a high symmetry, can spread out a carrier that the real crystal traps."]}, "run_times": {"this_property": ["The learned potential PET-OMat, first guess at the structure, which DFT may not use (41 atoms): 13 s on 4 vCPUs (AMD EPYC).", "The learned potential PET-OMat, screening and relaxations of candidate slabs, 5 runs: from 9 s (at most 96 atoms) to 16 min (at most 174 atoms, 9 faces) on 16 vCPUs (AMD EPYC), summing to 34 min.", "r²SCAN relaxation in a fixed cell, 2 runs (82 atoms, 24 k-points, spin-polarised, cell with vacuum): 10 min (10 steps) and 22 min (13 steps) on 16 vCPUs (AMD EPYC).", "r²SCAN relaxation in a fixed cell, 2 runs (164 atoms, 8 k-points, spin-polarised, cell with vacuum): 13 min (9 steps) and 27 min (21 steps) on 32 vCPUs (AMD EPYC).", "r²SCAN single point, 5 runs (spin-polarised): from 3.6 min (41 atoms, 360 k-points) to 16 min (164 atoms, 18 k-points, cell with vacuum) on 16 vCPUs (AMD EPYC), summing to 36 min.", "r²SCAN single point, 2 runs (spin-polarised, cell with vacuum): 7.5 min (82 atoms, 48 k-points) and 14 min (164 atoms, 18 k-points) on 32 vCPUs.", "r²SCAN single point with band energies, 2 runs (spin-polarised, cell with vacuum): 7.0 min (82 atoms, 48 k-points, bands at 17 k-points) and 15 min (164 atoms, 18 k-points, bands at 10 k-points) on 16 vCPUs (AMD EPYC).", "Together these used 66 vCPU-hours.", "These runs were for 4 cuts of its faces together."]}}